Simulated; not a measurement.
{"formula": "Mo5Si3", "space_group": "I4/mcm", "property": "relaxed structure and ground state", "method": {"name": "r²SCAN", "program": "dft", "in_general": "The crystal is relaxed with density functional theory in a plane-wave PAW code, using r²SCAN, a meta-GGA functional, with spin. DFT starts from a learned potential's guess (PET-MAD or PET-OMat) where that lies near the starting structure, and from the starting structure too where the guess goes far. A few collinear magnetic orders are tried wherever a moment survives, and the relaxation keeps the starting symmetry unless such an order lowers it. All this is at 0 K, for perfectly ordered crystals, without zero-point energy, spin–orbit coupling, a Hubbard U or long-range dispersion forces."}, "structure": {"cell": {"a": 9.64, "c": 4.895}, "sites": [["Mo", "4b", 0, 0.5, 0.25], ["Mo", "16k", 0.0768, 0.2239, 0], ["Si", "4a", 0, 0, 0.25], ["Si", "8h", 0.1672, 0.6672, 0]], "relaxed_in": "r²SCAN", "starting_structure": "a measured one from the Crystallography Open Database", "before_relaxation": {"space_group": "I4/mcm", "cell": {"a": 9.62, "c": 4.9}, "sites": [["Mo", "4b", 0, 0.5, 0.25], ["Mo", "16k", 0.074, 0.223, 0], ["Si", "4a", 0, 0, 0.25], ["Si", "8h", 0.17, 0.67, 0]]}}, "values": {"volume_Å3_per_atom": 14.22, "density_g_per_cm3": 8.23, "formation_energy_eV_per_atom": -0.399, "cohesive_energy_eV_per_atom": 5.67, "band_gap_eV": 0.0, "magnetic_order": "none"}, "measured": ["Measured at an unlisted temperature: a = 9.620 Å and c = 4.900 Å (Acta Chemica Scandinavica 9, 1107, 1955; COD 1537674). The relaxed volume is 0.3% larger. In the measured cell, the relaxed fractional coordinates put every atom within 0.04 Å of its measured place."], "notes_on_the_results": {"notes": ["Relaxed Mo₅Si₃: space group I4/mcm, 16 atoms in the primitive cell, 14.22 Å³ per atom, 8.23 g/cm³", "Neighbours: Mo1 has 10 Mo (2 at 2.45 and 8 at 3.02 Å) and 4 Si at 2.59 Å. Mo2 has 6 Si at 2.53 to 2.80 Å and 9 Mo at 2.72 to 3.23 Å. Si1 has 2 Si at 2.45 Å and 8 Mo at 2.59 Å. Si2 has 10 Mo at 2.53 to 2.80 Å.", "Formation energy: −0.399 eV per atom, from bcc Mo (space group Im-3m) and Si (space group Fd-3m).", "Magnetism: no moments. No lower state came from starting with parallel or opposed spins.", "Band gap (r²SCAN): none, so it is a metal. The density of states at the Fermi level, averaged over about 0.1 eV, is 0.50 per eV per atom."]}, "run_times": {"this_calculation": ["The learned potential PET-MAD, first guess at the structure, which DFT may not use (16 atoms): 11 s on 4 vCPUs (AMD EPYC).", "r²SCAN single point, 8 runs: from 7 s (16 atoms, 160 k-points, light settings) to 32 s (32 atoms, 80 k-points, spin-polarised, light settings) on 4 vCPUs, summing to 2.6 min.", "r²SCAN single point, 3 runs (spin-polarised, light settings): from 5 s (16 atoms, 160 k-points) to 11 s (32 atoms, 80 k-points) on 16 vCPUs (AMD EPYC), summing to 24 s.", "r²SCAN relaxation, 2 runs (16 atoms): 15 s (160 k-points, 5 steps) and 19 s (375 k-points, 4 steps) on 4 vCPUs (AMD EPYC 9R45).", "r²SCAN single point with band energies (16 atoms, 192 k-points, bands at 129 k-points): 23 s on 4 vCPUs (AMD EPYC 9R45).", "Together these used 21 vCPU-minutes."]}}